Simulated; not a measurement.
{"formula": "GeO2", "space_group": "P6_322", "property": "relaxed structure and formation energy", "method": {"name": "r²SCAN", "program": "dft", "known_error": "On oxides and halides in our tests, it missed measured formation enthalpies by 0.07 eV per atom and volumes by 1% on average. Its competing phases and elements may have used any of our builds. Put on one zero, their energies agreed within 0.13 meV per atom in nine of ten, but about one magnetic run in fifty ended in another state."}, "notes": ["A learned potential took the relaxation's first steps, and DFT finished it. No distortion of lower symmetry was looked for, except any that an order of spins or orbitals brings, so the crystal may be unstable against one.", "The hull is built from a list of measured and predicted phases of these elements, in the same method. Most of those were relaxed by a learned potential and then loosely by DFT, which in a few left the potential's cell as it was.", "A label such as O1 counts that element's sites, in the structure's order.", "The formation energy is relative to diamond Ge and O₂ molecules.", "The gap in r²SCAN is typically 20 to 30% too narrow, by our tests."], "structure": {"cell": {"a": 5.139, "c": 9.193}, "sites": [["Ge", "4f", "1/3", "2/3", 0.0632], ["O", "2c", "1/3", "2/3", 0.25], ["O", "6g", 0.3636, 0, 0]], "relaxed_in": "r²SCAN", "before_relaxation": {"source": "a calculated one from the Alexandria database", "space_group": "P6_322", "cell": {"a": 5.204, "c": 9.265}, "sites": [["Ge", "4f", "1/3", "2/3", 0.063], ["O", "2c", "1/3", "2/3", 0.25], ["O", "6g", 0.3635, 0, 0]]}}, "values": {"formation_energy_eV_per_atom": -1.704, "energy_above_hull_meV_per_atom": 114, "cohesive_energy_eV_per_atom": 4.89, "band_gap_eV": 4.13, "gap_is_direct": false, "least_direct_gap_eV": 4.22, "density_g_per_cm3": 3.31, "volume_Å3_per_atom": 17.52, "magnetic_order": "none", "dimensions_of_bonding": 3, "is_polar": false, "nearest_neighbours_Å": {"Ge–O": 1.72}, "neighbours": {"Ge": "4 O (1 at 1.72 and 3 at 1.74 Å) [GeO₄ tetrahedron]", "O1": "2 Ge at 1.72 Å (180° apart)", "O2": "2 Ge at 1.74 Å (132° apart)"}, "shortest_distances_of_other_pairs_Å": {"Ge–Ge": 3.19}, "lowest_mixture_of_other_formulas": [{"formula": "Ge7O16", "space_group": "P-43m", "share_of_atoms": 0.697, "formation_energy_eV_per_atom": -1.255, "structure_is_from": "the Materials Project"}, {"formula": "Ge2O3", "space_group": "R-3", "share_of_atoms": 0.303, "formation_energy_eV_per_atom": -1.557, "structure_is_from": "OQMD"}], "energy_above_that_mixture_meV_per_atom": -358}, "measured": ["Measured on GeO2 (rutile, P42/mnm): band gap 4.68 eV.", "Measured on GeO2 (rutile, P42/mnm): band gap 4.68 eV (10 K, optical absorption).", "Measured on GeO2 (phase not stated): cohesive energy 340.9 kcal/mol, or 4.928 eV per atom (atomization energy per formula unit).", "Measured on GeO2 (tetragonal, P42/mnm): cohesive energy 4.9919 eV per atom (0 K).", "Measured on GeO2 (rutile, P42/mnm): cohesive energy 340.9 kcal/mol.", "Measured on GeO2 (rutile, P42/mnm): density 6.2777 g/cm³ (298 K, X-ray density).", "Measured on GeO2 (phase not stated): density 4.25 g/cm³.", "Measured on GeO2 (rutile, P42/mnm): density 6.277 g/cm³.", "Measured on GeO2 (phase not stated): formation enthalpy -580 kJ/mol (298 K).", "Measured on GeO2 (phase not stated): formation enthalpy -1.9 eV/atom (298 K).", "Measured on GeO2 (phase not stated): formation enthalpy -538 kJ/mol (298 K).", "Measured on GeO2 (P42/mnm): volume 9.26 Å³/atom (diffraction).", "Measured on GeO2 (P42/mnm): volume 9.22 Å³/atom (diffraction)."], "notes_on_the_results": {"notes": ["Through its 4 O, Ge shares corners with 4 Ge (Ge–O–Ge 132 to 180°).", "The crystal lies 114 meV per atom above another structure of this formula, one from the Materials Project in space group P4_2/mnm. That structure has a formation energy of −1.818 eV per atom and 9.3 Å³ per atom, and is listed with 6 atoms in its primitive cell. On its own mesh of k-points, that structure's gap is 2.5 eV in r²SCAN.", "No moments survive from a start with parallel spins.", "The band gap is indirect, from a point near k = (0, 0, 0.33) to Γ. At their nearest, the two edges' k-points lie 0.23 Å⁻¹ apart. The least direct gap lies at a point near k = (0, 0, 0.07). Here k is in the reciprocal axes of the conventional cell."]}, "run_times": {"relaxation_and_ground_state": ["The learned potential PET-MAD, first guess at the structure, which DFT may not use (12 atoms): 11 s on 4 vCPUs (Intel Xeon).", "r²SCAN single point, 2 runs (12 atoms): 10 s (75 k-points, spin-polarised) and 11 s (256 k-points) on 4 vCPUs (AMD EPYC).", "r²SCAN relaxation (12 atoms, 75 k-points, 5 steps): 13 s on 4 vCPUs (AMD EPYC).", "r²SCAN single point with band energies, 3 runs (12 atoms, 75 k-points): from 8 s (bands at 9 k-points) to 15 s (bands at 49 k-points) on 4 vCPUs (AMD EPYC), summing to 31 s.", "Together these used 5.1 vCPU-minutes."]}}